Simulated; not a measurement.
{"film": "amorphous In–Zn oxide (In:Zn = 1:1)", "defect": "an oxygen vacancy", "method": "Plane-wave PAW DFT in VASP 6.6.1, with the potentials In_d, Ga_d_GW, Zn, O and H, at 450 eV, in a periodic amorphous cell of about 72 metal atoms, made self-consistent at the one k-point (¼, ¼, ¼). Each run begins with a rough one in PBEsol, which in a charged cell gives a BRMIX warning, as it starts from neutral atoms. Every run is a single point at a structure that r²SCAN relaxed in our DFT code, in a cell that a learned potential had quenched. A defect's structure is a minimum from a search about one site. It needn't be the lowest there, nor its charge the stable one. The cell has one defect for about 100 O, and a uniform background cancels any charge. Its O are matched to the perfect film's by the least movement, which also names any vacant site, and a distance from the defect is from the nearest of that site and its H. The O K edge is the absorption of X-rays by one O's 1s electron, in the dipole approximation, as the mean of three polarisations. The cell is made self-consistent, without spin, with a whole 1s electron or half of one taken from that O and from the cell, in the meta-GGA r²SCAN or LAK. With that density held, the empty levels are found at four special k-points. A line's energy is its level, plus the cost in total energy of the whole hole in the same functional, plus one constant for each method, which puts crystalline ZnO's highest peak at 537.6 eV, the median of seven published spectra, which span 1.1 eV. Lines are Gaussians, 1 eV wide at half height, and there are no vibrations or excitations of a second electron. Everything is for 528 to 548 eV. The edge is where the cross-section first reaches 0.25 Mb, the mean energy is weighted by it, and a peak is a maximum that stands out by 3% of the highest. An initial-state shift is the depth of r²SCAN's 1s level with no hole, less the mean in the perfect cell. For that, the levels of the half of the atoms that lie furthest from the defect are aligned with the perfect cell's. The O is the hydroxyl's, or at a vacancy the one within 4 Å whose level the vacancy changes most, up or down. It's compared with the O at the same site of the perfect film. A film's spectrum would be the mean over all its O. The initial-state shifts aren't corrected for the charged defect's periodic images or background. In, Ga and Zn count as bonded to O within 2.65, 2.35 and 2.5 Å, and to H within 2.45, 2.2 and 2.25, and H to O within 1.3.", "film's_making": "The film is modelled by 7 cubic, periodic and stoichiometric cells of 162 atoms, with no surface and no hydrogen of their own. A learned potential cooled each from a melt, at 10 K/ps from 1,900 to 700 K, at no pressure. 5 more of this film's cells were dropped for beginning to crystallise. r²SCAN relaxed the cells to zero pressure, though a cube keeps a shear stress of about 1 GPa, and aged them: it put a vacancy (neutral, and +2) or a proton at each O, or a hydride beside each metal atom, relaxed, undid that and relaxed again, and kept any form that was over 0.04 eV lower with no O–O or metal–metal bond. A wider search can still find lower ones. A sputtered or ALD film isn't made so, and its structure may differ.", "known_errors": "At three sites in r²SCAN with a whole hole, a 3×3×3 mesh in place of the four k-points changed the cross-section by 1% on average, and moved the edge and peaks by at most 0.1 eV, though a faint peak can come or go. No larger cell was tried, and no second code has repeated a spectrum.", "lab_check": "Six measured peaks of crystalline β-Ga₂O₃, In₂O₃ and Mg(OH)₂ were compared with our nearest ones. On the scale that we had fixed beforehand, from the highest peaks of ZnO and MgO, r²SCAN's with a whole hole were 1.0 eV off on average, or 30% of the peaks' spacing, which misses our bar of 15%. That matched different peaks of MgO, so after seeing the spectra we set the scale here on ZnO alone. On it the miss is 0.5 eV (15%) with a whole hole in either functional, which is no fresh test. Half a hole does as well on the oxides, but gives no separate first peak in the hydroxide. The heights weren't checked, and we found no measured spectrum of a film like these or of a defect.", "series": "O K edges: oxygen vacancies in amorphous In–Zn oxide (In:Zn = 1:1)", "cell": {"name": "cell 6, site 148", "atoms_with_no_defect": "In36 Zn36 O90", "side_Å": 12.78, "film's_density_g/cm³": 6.32}, "charge": "+2", "metals_about_the_vacant_site_in_the_perfect_film": "In2Zn2", "atoms_within_4_Å_of_the_defect_or_described_below,_by_their_numbers_in_this_cell,_xyz_in_Å": "the vacant site: 0.00 0.00 0.00; In 5: 1.56 1.45 -0.03; In 32: 0.26 -1.86 -1.19; O 98: 1.18 0.70 1.86; Zn 43: -0.12 -0.87 2.18; O 105: -0.17 -2.26 0.88; Zn 40: -2.41 -0.12 -1.29; O 85: -1.36 2.44 0.50; O 80: 2.36 -1.30 -1.04; O 107: -2.91 -0.44 0.48; O 73: 1.43 1.91 -2.04; O 130: -1.89 -2.06 -1.46; O 156: -1.74 1.27 -2.42; O 78: 0.38 -1.01 -3.07; O 114: -1.48 0.34 2.95; Zn 39: -2.19 -2.41 0.73; In 3: -2.81 1.34 1.59; Zn 69: -0.05 1.71 3.15; O 153: 1.39 3.47 0.40; In 9: 0.33 1.05 -3.60; O 133: 3.62 1.36 -0.52", "O": "atom 98", "is": "the most changed O within 4 Å", "neighbours_(and_how_many_O_each_metal_has)": "Zn at 2.04 Å (4 O), Zn at 2.05 Å (4 O), Zn at 2.07 Å (4 O), In at 2.07 Å (4 O)", "from_the_defect_Å": 2.31, "in_the_perfect_film": "Zn at 1.96 Å (4 O), Zn at 2.02 Å (4 O), In at 2.24 Å (5 O), In at 2.26 Å (6 O)", "moved_from_there_Å": 0.62, "initial-state_shift_in_r²SCAN_eV": 0.53, "of_which_the_change_from_the_perfect_film_eV": 0.61, "absorption_in_the_perfect_film": {"cross-section_in_Mb_at_every_0.5_eV_from_528_eV": {"r²SCAN, whole hole": "0.00 0.00 0.00 0.00 0.00 0.02 0.06 0.13 0.26 0.42 0.58 0.82 1.00 1.00 0.90 0.90 1.02 0.96 0.83 0.82 0.85 0.82 0.68 0.56 0.55 0.53 0.45 0.41 0.38 0.33 0.30 0.28 0.25 0.22 0.22 0.24 0.27 0.27 0.28 0.33 0.36", "r²SCAN, half a hole": "0.00 0.00 0.00 0.01 0.02 0.06 0.11 0.20 0.30 0.40 0.57 0.78 0.94 0.92 0.87 1.00 1.14 1.08 1.05 1.10 1.13 1.03 0.86 0.80 0.79 0.68 0.60 0.55 0.49 0.44 0.40 0.34 0.29 0.26 0.28 0.30 0.30 0.31 0.35 0.39 0.40", "LAK, whole hole": "0.00 0.00 0.00 0.00 0.01 0.02 0.07 0.15 0.27 0.41 0.57 0.83 1.00 0.97 0.86 0.87 0.99 0.92 0.80 0.79 0.81 0.78 0.64 0.53 0.52 0.51 0.44 0.40 0.37 0.33 0.29 0.27 0.24 0.22 0.22 0.24 0.27 0.27 0.28 0.32 0.35"}, "peaks_in_eV_(and_Mb)": {"r²SCAN, whole hole": "534.2 (1.02), 536.1 (1.03), 538.1 (0.85)", "r²SCAN, half a hole": "534.2 (0.95), 536.0 (1.14), 537.9 (1.14)", "LAK, whole hole": "534.1 (1.01), 536.1 (1.00)"}, "edge_eV": {"r²SCAN, whole hole": 531.96, "r²SCAN, half a hole": 531.75, "LAK, whole hole": 531.92}, "mean_energy_eV": {"r²SCAN, whole hole": 538.13, "r²SCAN, half a hole": 538.39, "LAK, whole hole": 538.11}}, "absorption_with_the_defect": {"cross-section_in_Mb_at_every_0.5_eV_from_528_eV": {"r²SCAN, whole hole": "0.00 0.00 0.00 0.00 0.03 0.15 0.28 0.35 0.39 0.42 0.51 0.61 0.74 0.86 0.94 1.01 0.99 0.91 0.76 0.67 0.64 0.66 0.66 0.58 0.50 0.47 0.47 0.42 0.34 0.30 0.31 0.36 0.40 0.39 0.34 0.29 0.30 0.35 0.38 0.41 0.44", "r²SCAN, half a hole": "0.00 0.00 0.00 0.01 0.07 0.20 0.35 0.44 0.43 0.46 0.51 0.60 0.77 0.87 0.93 1.05 1.15 1.08 0.93 0.85 0.82 0.85 0.85 0.75 0.66 0.65 0.59 0.49 0.41 0.38 0.43 0.48 0.48 0.42 0.34 0.34 0.38 0.40 0.42 0.45 0.48", "LAK, whole hole": "0.00 0.00 0.00 0.01 0.07 0.22 0.30 0.33 0.36 0.41 0.52 0.62 0.75 0.85 0.93 0.99 0.96 0.88 0.73 0.63 0.60 0.63 0.62 0.55 0.46 0.44 0.45 0.40 0.33 0.29 0.30 0.36 0.39 0.38 0.34 0.29 0.29 0.34 0.38 0.42 0.44"}, "peaks_in_eV_(and_Mb)": {"r²SCAN, whole hole": "535.6 (1.01), 544.1 (0.40)", "r²SCAN, half a hole": "536.1 (1.15), 538.7 (0.86), 543.7 (0.49)", "LAK, whole hole": "535.5 (0.99), 538.7 (0.64), 544.1 (0.40)"}, "edge_eV": {"r²SCAN, whole hole": 530.84, "r²SCAN, half a hole": 530.66, "LAK, whole hole": 530.62}, "mean_energy_eV": {"r²SCAN, whole hole": 538.34, "r²SCAN, half a hole": 538.46, "LAK, whole hole": 538.28}}, "change_from_the_perfect_film_eV": {"edge": {"r²SCAN, whole hole": -1.12, "r²SCAN, half a hole": -1.09, "LAK, whole hole": -1.3}, "mean energy": {"r²SCAN, whole hole": 0.2, "r²SCAN, half a hole": 0.07, "LAK, whole hole": 0.17}}, "run_times": ["r²SCAN ground state, with core levels and field gradients, in VASP, 2 runs (161 to 162 atoms): 517 to 560 s each on 16 vCPUs (AMD EPYC, Intel Xeon).", "r²SCAN single point with a core hole, and its absorption at that density, in VASP, 2 runs (161 to 162 atoms): 1,457 to 1,945 s each on 16 vCPUs (Intel Xeon).", "r²SCAN single point with half a core hole, and its absorption at that density, in VASP, 2 runs (161 to 162 atoms): 1,738 to 2,349 s each on 16 vCPUs (AMD EPYC, Intel Xeon).", "LAK single point with a core hole, and its absorption at that density, in VASP, 2 runs (161 to 162 atoms): 1,842 to 2,119 s each on 16 vCPUs (AMD EPYC, Intel Xeon).", "LAK ground state, with core levels and field gradients, in VASP, 2 runs (161 to 162 atoms): 810 to 994 s each on 16 vCPUs (AMD EPYC, Intel Xeon)."]}